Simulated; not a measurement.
{"material": "amorphous B₆₅Si₃₅ oxide", "family": "silicate glasses and oxynitrides", "design": {"base": "Si", "second": "B", "second_percent": 65, "third": null, "third_percent": 0, "fourth": null, "fourth_percent": 0, "nitrogen": 0}, "nominal_atomic_percent": {"B": 24.3, "O": 62.62, "Si": 13.08}, "method": "One cell of this glass, which learned potentials quenched from the melt and DFT then relaxed. One cell's values scatter about the glass's. Springs kept the hot anions from pairing. So fast a quench leaves more disorder than a real glass has, and the composition may really crystallise or unmix. VASP then calculated the cells in r²SCAN+rVV10 at one k-point, without spin. A cell counts as relaxed if no force is over 0.15 eV/Å. A learned potential proposes how the ions follow a strain or a field, and directions in which it slides are pinned. That can leave one cell's modulus a fifth too high. The moduli are Voigt's averages, an upper bound. Neighbours are counted within 1.32 times the cation's usual distance to its three nearest anions, and their means are over the cations. The mean bond length averages each kind of bond's median. The formation energy is from the elements' crystals and molecules, whose runs had their own cutoff and k-meshes, with no correction. The electrons' responses are plain r²SCAN's. The spectrum is of independent electrons on a finer mesh, with the empty bands raised by HSE06's shift. Tauc's line is fitted where α is 30,000 to 200,000 per cm, and no gap is given where it ends well below the cells' lowest transitions. The index is at 633 nm, from ε∞ in a finite field, with that spectrum's dispersion.", "check_against_measurements": {"summary": "Against measurements on dense films and bulk glasses of oxides and oxynitrides, this method's mean error, and its root-mean-square error in a change, were: density 1% low and 5% (45 cases); Young's modulus 18% low and 21% (29 cases); index 1% high and 3% (34 cases); dielectric constant κ 3% low and 37% (76 cases); Tauc gap 13% low and 23% (31 cases, and 1 with no value). Over amorphous materials of all sorts, they were 1% high and 2% for 50 bond lengths, and 1% high and 13% for 53 coordination numbers. No formation energy or thermal conductivity was compared.", "properties": {"density": {"bar": "met", "least_change_taken_as_resolved": "12%"}, "Young's modulus": {"bar": "missed, with an error in a change of 21% (23% among films), against a bar of 11% and 64% for predicting no change", "least_change_taken_as_resolved": "26%"}, "refractive index": {"bar": "missed, with an error in a change of 4.1% among films, against a bar of 3.5% and 19% for predicting no change", "least_change_taken_as_resolved": "7%"}, "dielectric constant κ": {"bar": "missed, with an error in a change of 37% (45% among films), against a bar of 15% and 90% for predicting no change", "least_change_taken_as_resolved": "57%"}, "Tauc gap": {"bar": "missed, with an error in a change of 23%, against a bar of 9% and 39% for predicting no change", "least_change_taken_as_resolved": "26%"}, "mean bond length": {"bar": "missed, with an error in a change of 2.7% among films, against a bar of 2% and 22% for predicting no change", "least_change_taken_as_resolved": "4%"}, "mean coordination number": {"bar": "missed, with an error in a change of 13% (15% among films), against a bar of 10% and 69% for predicting no change", "least_change_taken_as_resolved": "17%"}}}, "atoms_in_the_cell": {"B": 24, "O": 62, "Si": 13}, "density_g_per_cm3": 2.028, "youngs_modulus_gpa": 39.029, "mean_coordination": 3.351, "mean_bond_length_angstrom": 1.473, "formation_energy_ev_per_atom": -2.691, "bulk_modulus_gpa": 32.95, "shear_modulus_gpa": 14.981, "failures": [], "structure_from_the_learned_potential": {"cubic_cell_side_angstrom": 10.93, "positions_angstrom": {"B": [[7.738, 6.799, 2.482], [0.621, 0.128, 3.811], [1.612, 10.029, 6.973], [6.63, 5.58, 4.32], [0.461, 8.408, 4.062], [6.265, 3.811, 1.024], [9.391, 1.295, 8.578], [1.734, 5.294, 7.761], [7.429, 1.74, 1.573], [3.461, 8.208, 7.159], [5.13, 5.173, 6.228], [7.988, 8.129, 0.434], [7.966, 8.02, 7.973], [4.943, 6.679, 8.346], [8.186, 5.425, 7.892], [2.733, 7.423, 0.588], [4.217, 8.003, 2.32], [0.921, 7.051, 6.173], [3.773, 3.472, 1.311], [7.138, 0.907, 3.874], [6.617, 9.896, 8.255], [4.003, 8.431, 4.689], [0.028, 4.543, 3.742], [10.408, 2.304, 4.433]], "O": [[8.73, 4.53, 7.023], [7.559, 1.811, 2.937], [0.32, 10.067, 7.439], [9.133, 0.665, 9.766], [2.096, 0.03, 6.125], [10.398, 2.206, 8.569], [0.419, 5.319, 2.689], [1.608, 0.583, 2.983], [9.414, 2.776, 5.24], [3.865, 7.194, 1.264], [5.101, 3.437, 1.651], [6.453, 10.587, 7.1], [8.862, 6.027, 2.437], [0.569, 9.747, 4.183], [10.627, 7.9, 3.064], [1.828, 6.168, 6.712], [10.272, 5.128, 4.796], [4.242, 0.734, 2.736], [6.716, 10.544, 9.457], [4.588, 3.221, 9.041], [3.906, 1.578, 7.1], [0.588, 4.563, 7.976], [6.473, 5.076, 0.57], [2.1, 6.593, 10.599], [2.85, 5.053, 8.522], [6.71, 8.518, 8.151], [7.655, 4.741, 4.661], [1.947, 2.75, 9.318], [7.272, 2.912, 0.89], [3.889, 7.892, 5.918], [0.237, 3.188, 3.689], [10.557, 6.923, 0.663], [8.684, 1.041, 7.444], [5.419, 6.38, 9.581], [10.602, 0.957, 4.356], [3.844, 7.632, 3.582], [0.225, 8.302, 9.454], [3.346, 4.121, 0.186], [4.608, 3.935, 6.434], [7.657, 4.966, 9.066], [1.848, 8.507, 0.805], [5.445, 5.546, 4.96], [10.81, 7.483, 6.945], [1.405, 2.461, 6.74], [8.194, 6.749, 7.561], [2.862, 2.816, 2.09], [6.709, 6.5, 3.31], [7.497, 0.567, 0.902], [8.991, 8.927, 8.08], [2.961, 2.046, 4.657], [7.782, 7.144, 10.442], [4.338, 9.75, 4.558], [1.127, 7.565, 4.931], [8.522, 9.309, 0.025], [5.412, 6.003, 7.258], [6.438, 2.305, 7.425], [7.653, 7.943, 1.741], [6.556, 10.667, 3.482], [4.023, 7.679, 8.269], [4.884, 9.166, 2.066], [2.37, 8.995, 7.417], [7.263, 1.222, 5.182]], "Si": [[0.817, 7.631, 10.764], [0.805, 2.952, 8.171], [7.961, 10.743, 10.486], [10.585, 8.684, 7.994], [2.607, 1.554, 6.145], [10.383, 6.543, 2.228], [5.014, 10.326, 3.193], [8.996, 4.329, 5.451], [4.91, 2.773, 7.518], [6.83, 5.863, 10.149], [2.896, 1.563, 3.111], [7.224, 1.053, 6.771], [3.16, 3.815, 9.558]]}}, "structure_relaxed_by_dft": {"cubic_cell_side_angstrom": 10.979, "positions_angstrom": {"B": [[7.775, 6.822, 2.483], [0.639, 0.136, 3.829], [1.609, 10.066, 7.005], [6.682, 5.598, 4.341], [0.464, 8.454, 4.091], [6.298, 3.842, 1.024], [9.43, 1.303, 8.618], [1.739, 5.313, 7.792], [7.465, 1.742, 1.576], [3.469, 8.24, 7.189], [5.163, 5.197, 6.269], [8.023, 8.166, 0.426], [7.993, 8.05, 7.994], [4.961, 6.713, 8.389], [8.214, 5.454, 7.916], [2.752, 7.465, 0.583], [4.234, 8.044, 2.334], [0.922, 7.089, 6.218], [3.791, 3.49, 1.313], [7.182, 0.907, 3.895], [6.652, 9.94, 8.287], [4.021, 8.462, 4.713], [0.038, 4.562, 3.771], [10.47, 2.314, 4.464]], "O": [[8.76, 4.559, 7.044], [7.614, 1.796, 2.944], [0.316, 10.092, 7.479], [9.178, 0.649, 9.797], [2.086, 0.028, 6.161], [10.442, 2.215, 8.611], [0.417, 5.345, 2.714], [1.619, 0.601, 2.992], [9.464, 2.791, 5.258], [3.879, 7.242, 1.269], [5.123, 3.481, 1.64], [6.498, 10.648, 7.138], [8.911, 6.063, 2.445], [0.589, 9.795, 4.163], [10.675, 7.92, 3.103], [1.829, 6.203, 6.753], [10.33, 5.145, 4.834], [4.254, 0.741, 2.778], [6.757, 10.568, 9.501], [4.588, 3.228, 9.062], [3.909, 1.589, 7.115], [0.59, 4.575, 7.991], [6.528, 5.101, 0.558], [2.115, 6.639, 10.631], [2.85, 5.077, 8.568], [6.74, 8.56, 8.162], [7.712, 4.759, 4.669], [1.944, 2.773, 9.347], [7.294, 2.926, 0.911], [3.899, 7.927, 5.945], [0.252, 3.204, 3.722], [10.628, 6.958, 0.687], [8.714, 1.069, 7.484], [5.452, 6.422, 9.624], [10.675, 0.963, 4.399], [3.86, 7.666, 3.598], [0.225, 8.338, 9.507], [3.35, 4.116, 0.174], [4.628, 3.958, 6.465], [7.683, 5.005, 9.097], [1.853, 8.547, 0.808], [5.513, 5.573, 5.01], [10.861, 7.511, 6.999], [1.403, 2.46, 6.778], [8.221, 6.777, 7.582], [2.893, 2.834, 2.112], [6.748, 6.515, 3.319], [7.527, 0.581, 0.88], [9.03, 8.945, 8.134], [2.95, 2.048, 4.684], [7.818, 7.186, 10.475], [4.354, 9.785, 4.579], [1.12, 7.629, 4.985], [8.56, 9.355, 0.033], [5.42, 6.024, 7.306], [6.446, 2.31, 7.437], [7.681, 7.958, 1.73], [6.569, 10.726, 3.507], [4.034, 7.711, 8.303], [4.898, 9.216, 2.092], [2.376, 9.03, 7.435], [7.315, 1.221, 5.205]], "Si": [[0.824, 7.669, 10.817], [0.797, 2.963, 8.202], [8.002, 10.788, 10.528], [10.624, 8.712, 8.045], [2.6, 1.551, 6.173], [10.436, 6.573, 2.251], [5.029, 10.38, 3.22], [9.042, 4.345, 5.475], [4.917, 2.781, 7.537], [6.865, 5.902, 10.188], [2.907, 1.579, 3.131], [7.261, 1.068, 6.796], [3.166, 3.828, 9.591]]}}, "run_times": ["melt and quench on the learned potential PET-MAD-S 1.6 (with VASP's single points, to correct its pressure), 6 runs (99 atoms): 6,152 to 10,093 s each on 4 vCPUs (AMD EPYC).", "r²SCAN+rVV10 relaxation in VASP, 6 runs (99 atoms): 275 to 1,279 s each on 16 vCPUs (AMD EPYC, Intel Xeon).", "r²SCAN response to a field in VASP, 4 runs (99 atoms): 839 to 1,446 s each on 16 vCPUs (AMD EPYC).", "r²SCAN response to a field in VASP (again, by damped steps, as the Born charges had missed their sum rule), 4 runs (99 atoms): 1,218 to 2,080 s each on 16 vCPUs (AMD EPYC, Intel Xeon).", "r²SCAN+rVV10 force constants in VASP, 4 runs (99 atoms): 429 to 617 s each on 16 vCPUs (AMD EPYC, Intel Xeon).", "r²SCAN+rVV10 elastic constants in VASP, 6 runs (99 atoms): 651 to 1,159 s each on 16 vCPUs (AMD EPYC).", "HSE06 levels in VASP, 4 runs (99 atoms): 124 to 151 s each on 16 vCPUs (AMD EPYC, Intel Xeon).", "r²SCAN optical spectrum in VASP, 4 runs (99 atoms): 510 to 611 s each on 16 vCPUs (AMD EPYC)."]}